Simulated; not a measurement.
{"film": "amorphous ZrSiO₄", "guest": "K", "method": "Plane-wave PAW DFT in our DFT code, at Γ, in fixed periodic cells with one added atom of the guest. Many starts were proposed by a learned potential, and r²SCAN found every structure here, with a cutoff of 330 eV, coarse grids and a held total spin. Energies are single points at those structures, with a free spin and the program's search for lower electronic states, in r²SCAN, r²SCAN+rVV10 and PBEsol at 570 eV, and in HSE06 and DD-PBE0 at 510 eV. (The cutoffs are smooth, and the program's warnings quote their upper ends, 10% higher.) Another method may prefer another site, spin or path than r²SCAN's. DD-PBE0 is PBE0 with 1/ε∞ of exact exchange, here 0.3. A full shell with a wide gap was tested for a magnetic state only in r²SCAN. There is no spin–orbit coupling, and no thermal or zero-point term. A cell's highest filled and lowest empty Kohn–Sham levels are given where they lie at the guest, shifted for its images, which can put them outside the gap.", "cells": "The film is modelled by 6 periodic cells, with no surface, which were chosen from 8 for a low energy, a wide gap and few dangling bonds. First the learned potential PET-MAD-S 1.6 quenched them from the melt at a median rate of about 70 K/ps, with springs to keep hot anions from pairing. r²SCAN, in an earlier build of our DFT code, then aged each by keeping whichever of over 100 local disturbances lowered it, and r²SCAN+rVV10 relaxed it to zero stress. This record uses 2 of them.", "check_against_measurements": "We found no measured energy of solution or charge level to check these against. Ten ions' bonds in silica, two silicate glasses and As₂Se₃ were a mean of 3.7% from those in X-ray absorption, and mostly too long, which missed our mark of 3%. The measured ions have compensating charges nearby, which these lack, and six are in a glass of another composition.", "known_errors": "Cells scatter by a median 0.14 eV, and in 10 trials another seed's first search moved the stablest energy by a mean of 0.15 eV (each about 6% of a typical one), and at worst by 0.65 eV. In cells four times as large, 9 energies at charge +1 moved by a mean of 0.02 eV (about 1%), 16 at +2 by 0.10 eV (2%), and 10 at higher charges by 0.25 eV (5%), and at worst by 0.53 eV. About a tenth of charged sites have a potential that is centred away from the guest, and can be further off. VASP's r²SCAN, at the same structures, differed from 21 energies of solution by a mean of 0.04 eV (1.5%). A search twice as hard found a site over 0.1 eV lower for 16 of 81 charges, and ended that much higher for 3. Real films have rarer and deeper sites, and other defects, than a few small cells do, and their density may differ.", "film_alone": {"atoms_in_a_cell": {"O": 72, "Si": 18, "Zr": 18}, "density_g_per_cm3": 3.84, "r²SCAN_permittivity_at_Γ_as_a_median_of_three_cells": {"static": 10.43, "optical": 3.29}, "gap_at_Γ_eV": {"r²SCAN": 4.34, "r²SCAN+rVV10": 4.32, "PBEsol": 3.81, "HSE06": 5.51, "DD-PBE0": 6.78}}, "definitions": "An energy of solution is that of moving one atom from its own crystal (bcc K, relaxed in each semilocal method on a dense mesh), or from the vacuum, to the lowest site found in a cell. Any electrons go to or from the middle of that method's gap. A real contact sets another Fermi level, and each eV higher adds the charge × 1 eV, so a negative energy needn't mean that the metal dissolves. A charge is the whole cell's, and needn't be the guest's oxidation state. Its images are corrected by Kumagai and Oba's scheme. Charges from 0 to +1 were tried. A learned potential relaxed over 100 starts in a cell, in its voids and its bonds, and at each charge r²SCAN relaxed the lowest few and some others. The guest replaces no atom, so a slow reaction with the film could end lower. A charge has values only if r²SCAN leaves no loose electron, hole or spin in the film in at least half of the cells, though the film's own bonds may take up or give a pair of electrons. A level under 0 or over the gap lies in a band. Two of the film's atoms count as bonded up to 0.33 Å over their covalent radii's sum, unless both are Si, Ge, B or P and they share two or more N, O or C neighbours. A bond is listed as broken or made only if their distance also changes by over 0.5 Å, and a metal's contacts with metals, Si or Ge aren't listed.", "stablest_charge_at_mid-gap": {"r²SCAN": "+1", "r²SCAN+rVV10": "+1", "PBEsol": "+1", "HSE06": "+1", "DD-PBE0": "+1"}, "its_mean_energy_of_solution_eV": {"from_its_crystal": {"r²SCAN": -3.2, "r²SCAN+rVV10": -3.41, "PBEsol": -2.95}, "from_the_free_atom": {"r²SCAN": -4.05, "r²SCAN+rVV10": -4.33, "PBEsol": -3.88, "HSE06": -3.91, "DD-PBE0": -4.0}}, "references'_moments_μB": {"the_free_atom": 1.0}, "methods_agree_on": {"the_sign_from_its_crystal": true, "the_sign_from_the_free_atom": true}, "by_charge": {"+1": {"mean_from_its_crystal_eV": {"r²SCAN": -3.2, "r²SCAN+rVV10": -3.41, "PBEsol": -2.95}, "mean_from_the_free_atom_eV": {"r²SCAN": -4.05, "r²SCAN+rVV10": -4.33, "PBEsol": -3.88, "HSE06": -3.91, "DD-PBE0": -4.0}, "r²SCAN_lowest_sites": {"cell 1": {"from_its_crystal_eV": -3.14, "charge_correction_in_that_eV": 0.21, "film's_bonds_changed": {"broken": {"Zr–O": 1}, "made": {"Zr–O": 2}}, "neighbours_Å": "O 2.55, O 2.56, O 2.81, O 2.85, O 3.05, O 3.13", "guest's_Bader_charge_e": 0.88, "cell's_moment_μB": 0, "atoms_within_3.6_Å_of_the_guest_xyz": "O -1.81 1.54 0.91; O 0.85 -1.77 -1.63; O 1.66 1.10 -1.98; O 1.91 -0.39 2.08; O -0.04 1.23 2.79; O -2.89 0.18 -1.19; Si 0.72 -0.18 3.17; O -0.35 -1.38 3.03; O 0.45 -3.32 0.34; O -2.10 -2.56 0.63; Si -1.45 1.88 2.44; Si 1.56 -2.96 -0.80"}, "cell 2": {"from_its_crystal_eV": -3.26, "charge_correction_in_that_eV": 0.23, "film's_bonds_changed": "none", "neighbours_Å": "O 2.69, O 2.70, O 2.83, O 3.02, O 3.03, O 3.06", "guest's_Bader_charge_e": 0.9, "cell's_moment_μB": 0, "atoms_within_3.6_Å_of_the_guest_xyz": "O -0.65 2.33 1.17; O -1.42 0.46 -2.25; O 0.97 1.58 -2.14; O 2.16 2.02 0.60; O -2.54 0.21 1.64; O 1.80 -2.44 0.38; Si -0.38 1.48 -2.98; O 1.21 -1.40 2.85; Si 1.15 -2.69 1.86; O -0.34 0.94 3.37; O -0.33 -3.20 1.61"}}}}, "charges_with_no_value": {"0": "In r²SCAN an electron lies in the film, away from the guest, in most or all of the cells."}, "run_times": ["the guest's starting places, by geometry alone, 2 runs: 6 s each on 4 vCPUs (AMD EPYC).", "relaxations with a learned potential, and not DFT, 8 runs (109 atoms): 7 to 29 s each on one shared H100.", "relaxations at each charge, in r²SCAN at the searches' cutoff, in our DFT code, 2 runs (109 atoms): 552 to 655 s each on 8 vCPUs (AMD EPYC, AMD EPYC 9755).", "single points in r²SCAN, then r²SCAN+rVV10, then PBEsol, with the search for lower states, in our DFT code, 4 runs (108 to 109 atoms): 109 to 548 s each on 8 vCPUs (AMD EPYC, Intel Xeon).", "single points in HSE06, then DD-PBE0, with the search for lower states, in our DFT code, 2 runs (108 atoms): 16 to 18 s each on one H200.", "single points in HSE06, then DD-PBE0, with the search for lower states, in our DFT code, 2 runs (109 atoms): 16 s each on one H100.", "relaxations of the film with the guest taken out, in r²SCAN at the searches' cutoff, in our DFT code, 2 runs (108 atoms): 51 to 68 s each on 4 vCPUs (AMD EPYC, Intel Xeon).", "the free atom in r²SCAN, in our DFT code (1 atoms): 40 s on 8 vCPUs (AMD EPYC).", "the free atom in r²SCAN+rVV10, in our DFT code (1 atoms): 37 s on 8 vCPUs (AMD EPYC).", "the free atom in PBEsol, in our DFT code (1 atoms): 19 s on 8 vCPUs (AMD EPYC).", "the free atom in HSE06, in our DFT code (1 atoms): 25 s on 8 vCPUs (AMD EPYC).", "the free atom in DD-PBE0, in our DFT code (1 atoms): 32 s on 8 vCPUs (AMD EPYC).", "the guest's own crystal, relaxed in r²SCAN, in our DFT code (1 atoms): 12 s on 8 vCPUs (AMD EPYC).", "the guest's own crystal, relaxed in r²SCAN+rVV10, in our DFT code (1 atoms): 15 s on 8 vCPUs (AMD EPYC).", "the guest's own crystal, relaxed in PBEsol, in our DFT code (1 atoms): 11 s on 8 vCPUs (AMD EPYC)."]}